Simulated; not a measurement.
{"formula": "Ta2Sb2S7", "space_group": "Imm2", "property": "spin–orbit splittings at the band edges", "method": {"name": "r²SCAN with spin–orbit coupling", "program": "dft", "known_error": "In our tests on 11 semiconductors with no atom heavier than tellurium, r²SCAN's split-off energies were typically 5% under the measured ones (in Carrier and Wei, arXiv:cond-mat/0403409), while its gaps are usually too narrow, and its spin splittings have had only one test against measurement (Sakano et al., arXiv:1205.3005)."}, "notes": ["The bands, and so the gap, were made self-consistent with spin–orbit coupling, with no atom moved.", "Coordinates of k are in the reciprocal axes of the conventional cell."], "caution": "Some of these results are doubtful; see the notes after them.", "values": {"r²SCAN_gap_without_the_coupling_eV": 0.37, "r²SCAN_gap_with_the_coupling_eV": 0.36, "valence_top_at": "near k = (0.26, 0, 0)", "conduction_bottom_at": "zone-boundary point k = (0, 1, 0)", "valence_spin_splitting_meV": 27, "conduction_spin_splitting_meV": 0, "conduction_spin_splitting_coefficient_α_eV_Å": 0.12}, "structure": {"cell": {"a": 3.467, "b": 13.276, "c": 12.176}, "sites": [["Ta", "2a", 0, 0, 0], ["Ta", "2b", 0, 0.5, 0.2583], ["Sb", "4d", 0, 0.2009, 0.5314], ["S", "2a", 0, 0, 0.6011], ["S", "4d", 0, 0.1147, 0.8477], ["S", "4d", 0, 0.3072, 0.1767], ["S", "4d", 0, 0.3909, 0.5844]], "relaxed_in": "r²SCAN+rVV10", "starting_structure": "a calculated one from the Alexandria database"}, "ground_state": {"method": "r²SCAN+rVV10", "program": "dft", "energy_above_hull_meV_per_atom": 108, "magnetic_order": "none"}, "notes_on_the_results": {"notes": ["r²SCAN's gap with the coupling, 0.36 eV, is well under HSE06's with spin–orbit coupling, 0.63, which can make the spin splittings many times too large.", "Without the coupling, neither edge is a threefold level that lies clear of the other bands, so no split-off energy is given.", "Spins at the valence edge: the band's two branches lie 27 meV apart, with their spins along [0 1 0]. The edge is a valley away from the k-points at which time reversal makes them meet, so it has no linear coefficient. Of such points the band comes nearest to the edge at the zone-boundary point k = (0.5, 0.5, 0), 260 meV lower, near which its branches part by 2αk, with α of 0.22 eV Å roughly along [1 0 0] and next to nothing across it.", "Spins at the conduction edge: the band's two branches lie within 1 meV of each other. Near the zone-boundary point k = (0, 1, 0) they part by 2αk, with a linear coefficient α of 0.12 eV Å along [0 1 0], 0.08 along [1 0 0], and next to nothing at right angles to both. The spins circle round the point at right angles to k, in Rashba's pattern. Their component along any one axis makes up at most 72% of their squared length, with each direction of k weighted by its splitting squared. Rashba's pattern makes up 95% of the spins' squared length, with the same weights.", "The remaining notes are on the crystal's structure and ground state.", "In r²SCAN+rVV10, a gap as narrow as this crystal's is often half the real one, or less."]}, "run_times": {"this_property": ["r²SCAN single point, 2 runs (11 atoms): 8 s (48 k-points) and 16 s (135 k-points) on 4 vCPUs (AMD EPYC).", "r²SCAN single point with band energies (11 atoms, 81 k-points, bands at 102 k-points): 15 s on 16 vCPUs (AMD EPYC).", "r²SCAN single point with band energies (11 atoms, 81 k-points, bands at 41 k-points): 24 s on 4 vCPUs (AMD EPYC).", "r²SCAN+SOC single point with band energies (11 atoms, 81 k-points, with a search for the band edges over many further k-points): 35 s on 16 vCPUs (AMD EPYC).", "Together these used 17 vCPU-minutes."]}}